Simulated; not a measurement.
{"property": "migration barrier of a dopant or an impurity", "host": "SrTiO3", "host_structure": "tetragonal", "guest": "Sn", "defect": "interstitial Sn", "charge": 4, "unpaired_electrons": 0, "choice_of_charge": "A rough first look in r²SCAN tried the charges +4, +2 and 0, and set aside 0, for which it had no lowest form that held its carriers. This one was taken as the lowest of the rest over part of the gap. It needn't be the stable one at a given Fermi level.", "definition": "The highest point of the lowest path that was found on which the guest can travel without end in at least one direction, counted from the defect's lowest form (a form is a relaxed local minimum), at a fixed charge and spin. As for diffusion in equilibrium, the path needn't pass through that form, though a guest that starts there has to get out of it first. The guest may take a host atom's site while that atom stays beside it (within 3.3 Å for the lowest form, unless the path has a lower one, and about 4.7 Å on the way, or 0.3 Å more in the larger cell). It leaves out the energy to form the defect, and any trapping at others.", "method": "Plane-wave PAW DFT in our DFT code, on the host's r²SCAN lattice, with the supercell fixed and all atoms free. Forms were relaxed from many starts and joined by climbing-image elastic bands, in r²SCAN at 420 eV, in 80 sites with one mean-value k-point. The search then went on from its low forms and hops in 270 sites with one mean-value k-point. In all it took 184 relaxations and 178 bands in r²SCAN. r²SCAN's barrier is from single points on the deciding structures, at 520 eV with 2×2×2 k-points. HSE06's adds to each of those the change from r²SCAN to HSE06 in the 80-site cell, where both relaxed the forms and the bands. HSE06 had no search of its own. The barrier has no spin polarisation. Single points at 420 eV, with the searches' k-points, then tested the lowest form and the highest saddle against r²SCAN's triplet and, if that lay under 2.5 eV above, against a start with opposite spins. Warnings about magnetism can come from those. A charged cell has a uniform background, and no correction, which would nearly cancel in a barrier. There is no zero-point, thermal, spin–orbit or added dispersion term.", "known_errors": "Against measured barriers of interstitials, r²SCAN missed 13 in covalent semiconductors, mostly silicon, by 0.11 eV on average (at worst 0.75 too low); 5 of H, Li and He in TiO₂, SnO₂ and In₂O₃ by 0.42 eV on average (at worst 1.15 too low); and 10 loosely measured ones, most in nitrides, by 0.43 eV on average (at worst 1.15 too low). HSE06 did about as well. None was of a halogen or in HfO₂, ZrO₂ or Al₂O₃, and a measured barrier can include trapping or be along a harder direction. The search can miss a lower form or path. A second one, with other random starts and twice the effort, moved 3 of 97 barriers by over 0.1 eV. VASP, on the same structures, came within 0.02 eV of 18 r²SCAN barriers of closed-shell defects in hosts with a gap, on average, and 0.11 at worst.", "migration_barrier_eV": {"r2SCAN": 2.06, "HSE06": 2.04}, "r2SCAN_barrier_is_for_travel": "in all three dimensions, to within about 0.05 eV", "directions": {"about": "These are r²SCAN's as relaxed, and those by extent count from form A. Directions and planes are in the conventional cell, and stand for their equivalents, which together may span more dimensions than one path does. All but the lowest had a lighter search, and so are upper bounds.", "r2SCAN_barriers_by_extent_of_travel_eV": {"along [0 0 1]": 2.06, "in all three dimensions": 2.07}, "if_it_never_rests_on_a_host_site": {"r2SCAN_barrier_eV": 1.0, "from_a_form_whose_r2SCAN_energy_is_eV": 1.06, "which_is": "Sn between the sites. Nearest to the guest are 6 O at 1.95 to 2.14 Å."}}, "path": {"about": "Structures and energies here are r²SCAN's as relaxed, before the final single points, and energies count from form A. A letter stands for all of a form's copies by symmetry, and a hop may be taken either way. Up to five of the lowest forms are listed, with those on the path. Other atoms than those named may lie well off their sites.", "forms": {"A": {"r2SCAN_energy_eV": 0.0, "is": "Sn on a site of Ti, with a displaced Ti atom 3.2 Å from it. Nearest to the guest are 6 O at 2.01 to 2.06 Å."}, "B": {"r2SCAN_energy_eV": 0.01, "is": "Sn on a site of Ti, with a displaced Ti atom 3.2 Å from it. Nearest to the guest are 6 O at 2.00 to 2.06 Å."}, "C": {"r2SCAN_energy_eV": 0.03, "is": "Sn on a site of Ti, with a displaced Ti atom 3.2 Å from it. Nearest to the guest are 6 O at 2.01 to 2.07 Å."}, "D": {"r2SCAN_energy_eV": 0.04, "is": "Sn on a site of Ti, with a displaced Ti atom 3.2 Å from it. Nearest to the guest are 6 O at 2.01 to 2.07 Å."}, "E": {"r2SCAN_energy_eV": 0.05, "is": "Sn on a site of Ti, with a displaced Ti atom 3.2 Å from it. Nearest to the guest are 6 O at 2.01 to 2.07 Å."}, "F": {"r2SCAN_energy_eV": 1.06, "is": "Sn between the sites. Nearest to the guest are 6 O at 1.95 to 2.14 Å."}, "G": {"r2SCAN_energy_eV": 1.11, "is": "Sn between the sites. Nearest to the guest are 6 O at 1.95 to 2.15 Å."}, "H": {"r2SCAN_energy_eV": 1.11, "is": "Sn between the sites. Nearest to the guest are 6 O at 1.96 to 2.14 Å."}, "I": {"r2SCAN_energy_eV": 1.11, "is": "Sn between the sites. Nearest to the guest are 6 O at 1.96 to 2.14 Å."}, "J": {"r2SCAN_energy_eV": 1.11, "is": "Sn between the sites. Nearest to the guest are 6 O at 1.96 to 2.14 Å."}}, "hops": [{"hop": 1, "between": ["F", "J"], "largest_moves": "Sn by 1.4 Å, Sr by 1.1 Å, O by 1.0 Å and O by 1.0 Å", "r2SCAN_energies_along_it_eV": [1.05, 1.16, 1.38, 1.48, 1.58, 1.48, 1.27, 1.11]}, {"hop": 2, "between": ["J", "G"], "largest_moves": "O by 0.9 Å, O by 0.8 Å, O by 0.8 Å, O by 0.7 Å and Sn by 0.7 Å", "r2SCAN_energies_along_it_eV": [1.11, 1.25, 1.38, 1.29, 1.12]}, {"hop": 3, "between": ["G", "I"], "largest_moves": "O by 0.9 Å, O by 0.8 Å, O by 0.8 Å, O by 0.7 Å and Sn by 0.7 Å", "r2SCAN_energies_along_it_eV": [1.12, 1.24, 1.38, 1.29, 1.11]}, {"hop": 4, "between": ["H", "I"], "largest_moves": "Sn by 1.4 Å and Sr by 1.1 Å", "r2SCAN_energies_along_it_eV": [1.11, 1.21, 1.42, 1.56, 1.47, 1.22, 1.11]}, {"hop": 5, "between": ["H", "H"], "largest_moves": "Sn by 1.3 Å", "r2SCAN_energies_along_it_eV": [1.11, 1.32, 2.06, 1.31, 1.11], "is_the_highest": true}, {"hop": 6, "between": ["H", "F"], "largest_moves": "O by 0.9 Å, O by 0.8 Å, O by 0.8 Å and Sn by 0.7 Å", "r2SCAN_energies_along_it_eV": [1.11, 1.14, 1.33, 1.22, 1.06]}], "a_sequence_of_hops_that_repeats": [1, 2, 3, 4, 5, 6], "at_the_highest_saddle": "Nearest to the guest are 4 O at 1.94 to 1.96 Å.", "r2SCAN_top_of_the_lowest_path_found_that_passes_through_A_as_relaxed_eV": 3.36}, "r2SCAN_as_relaxed_by_sites_in_the_supercell_eV": {"80": 1.91, "270": 2.06, "80, for the larger cell's form and saddle": 1.91}, "structures": {"about": "The cells are the host's r²SCAN ones. The atoms are those within 4.5 Å of the guest, in Å from it, as r²SCAN relaxed them. The saddle needn't lie beside the lowest form.", "space_group": "I4/mcm (140)", "conventional_cell_ang": [[5.518, 0.0, 0.0], [0.0, 5.518, 0.0], [0.0, 0.0, 7.827]], "supercell_ang": [[-16.554, 0.0, 0.0], [0.0, 16.554, 0.0], [8.277, -8.277, -11.741]], "lowest_form": ["Sn 0.00 0.00 0.00", "O 1.42 1.41 -0.16", "O 1.31 -1.52 0.11", "O -1.73 -1.04 0.32", "O 0.03 0.18 2.05", "O 0.02 -0.28 -2.04", "O -1.52 1.34 -0.42", "Ti -3.19 0.39 0.40", "Sr 0.09 2.76 2.03", "Sr 2.82 -0.01 -1.97", "Sr 0.07 2.78 -2.03", "Sr 2.84 -0.01 1.99", "Sr 0.08 -2.82 2.07", "Sr 0.12 -2.87 -2.00", "Sr -2.62 -0.12 -2.38", "Sr -2.52 -0.17 2.78", "O -2.86 2.04 1.57", "Ti -2.71 -2.79 0.05", "Ti 2.80 2.76 0.03", "Ti 2.79 -2.80 0.05", "Ti 0.11 -0.06 -3.97", "Ti -2.65 3.00 -0.15", "Ti 0.20 -0.03 4.02", "O -1.25 -3.95 0.05", "O -2.49 -2.70 -2.01", "O -4.07 -1.24 -0.35", "O 2.74 2.67 1.93", "O 1.44 1.36 -3.81", "O 1.53 -1.33 3.81", "O 2.80 -2.64 -2.00", "O -1.31 4.13 0.24", "O -1.31 1.41 -3.89", "O 4.13 -1.35 0.05", "O -4.09 1.35 -0.74", "O 1.44 4.15 -0.04", "O 4.20 1.39 -0.03", "O -2.84 -2.75 1.98", "O -1.17 -1.52 4.03", "O 1.50 -4.21 -0.12", "O 2.82 -2.89 1.94", "O 2.88 2.82 -1.99"], "highest_saddle": ["Sn 0.00 0.00 0.00", "O -1.35 1.38 -0.18", "O 1.37 -1.35 0.28", "O -1.37 -1.39 -0.08", "O 1.38 1.37 0.18", "Sr 0.05 0.02 2.72", "Sr 0.08 0.00 -2.73", "Ti -2.97 0.01 -0.05", "Ti 0.05 -2.97 -0.06", "Ti 0.04 2.99 -0.06", "Ti 2.99 0.00 -0.06", "O 2.54 -0.03 -1.90", "O -2.49 0.04 1.98", "O 0.19 -2.65 -1.92", "O -0.11 2.69 1.99", "O 0.19 2.77 -1.93", "O -0.12 -2.79 1.99", "O -2.90 -0.03 -1.93", "O 2.95 0.05 2.00", "O -4.10 1.41 0.13", "Sr -2.73 -2.75 1.96", "O -1.37 4.13 -0.06", "O -4.14 -1.36 0.18", "O 1.45 -4.11 0.09", "O 4.13 -1.41 -0.08", "Sr -2.73 2.79 1.96", "O -1.32 -4.16 -0.13", "O -1.40 1.42 -3.89", "Sr -2.73 -2.75 -2.04", "O 1.40 4.16 0.15", "O 4.17 1.37 -0.13", "Sr -2.73 2.78 -2.04", "O -1.39 -1.40 -3.93", "Sr 2.81 -2.75 1.98", "Sr 2.81 2.78 1.97", "O 1.47 -1.43 3.91", "Sr 2.81 -2.76 -2.03", "Sr 2.81 2.78 -2.03", "O 1.46 1.41 3.97"]}, "warnings_in_any_run_including_those_set_aside": {"cutoff_below_recommended": "The cutoff of 420 eV is below the recommended 500 eV.", "neb_end_point": "The first end point is at least 0.047 eV higher than another geometry on the same side of the energy maximum, so the barrier from this end point is underestimated.", "neb_electronic_states": "The barrier may be based on energies from two different electronic states.", "barrier_in_doubt": "The path is highest at an end point, so it has no barrier, to the accuracy of force_tolerance.", "lost_moment": "An atom or the cell lost its initial magnetic moment."}, "run_times": ["a first look at one charge, with several r²SCAN relaxations side by side, in our DFT code (81 atoms): 240 s on 16 vCPUs (AMD EPYC).", "a stretch of the search, which is many r²SCAN relaxations and elastic bands, in our DFT code, 8 runs (81 to 271 atoms): 5,429 to 7,581 s each on 16 vCPUs (AMD EPYC).", "r²SCAN single point, in our DFT code, 2 runs (81 atoms): 21 to 38 s each on 16 vCPUs (AMD EPYC).", "r²SCAN single point, at the higher cutoff and on the finer mesh, in our DFT code, 5 runs (271 atoms): 315 to 419 s each on 16 vCPUs (AMD EPYC).", "relaxations in r²SCAN and then in HSE06, in our DFT code, 3 runs (81 atoms): 85 to 100 s each on 16 vCPUs (AMD EPYC).", "elastic bands in r²SCAN and then in HSE06, with their ends' relaxations, in our DFT code, 2 runs (81 atoms): 524 to 599 s each on 16 vCPUs (AMD EPYC).", "HSE06 single point, in our DFT code (81 atoms): 56 s on 16 vCPUs (AMD EPYC).", "r²SCAN single points that test a closed shell against spin-polarised states, in our DFT code, 3 runs (81 to 271 atoms): 56 to 567 s each on 16 vCPUs (AMD EPYC)."]}